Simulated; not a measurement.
{"material": "amorphous AlTaO₄ on monolayer MoS₂", "family": "amorphous insulators on monolayer channels", "design": {"channel": "MoS2", "host": "Ta", "guest": "Al", "share": 0.5, "nitrogen": 0}, "what": "one periodic stack of amorphous AlTaO₄ and monolayer MoS₂, with two interfaces", "formula": "Al20Mo12Ta20H8O84S24", "method": "A stack is periodic, with one perfect trigonal prismatic sheet of 12 formula units between the two faces of a film of the insulator. The film was melted and quenched alone by the learned potential PET-MAD, with every mass set to 25 u, and four hydrogens on each face, which extra anions balance (two H₂O in an oxide). Restraints kept it within 21 Å, the anions apart, and each hydrogen on an anion near its face. That potential, with D3's dispersion, laid the sheet on the film and set the stack's height. Then r²SCAN+rVV10 relaxed its atoms for up to about eight steps at Γ, and r²SCAN at one other k-point lined up the sheet and the film's middle by the potentials at their atoms. The insulator's edges are medians over 6 cells of the glass alone, which PET-MAD quenched and r²SCAN relaxed. They are from PBE0 with 1/ε∞ of exact exchange, in one snapshot of PET-MAD's zero-point and 300 K vibrations. The sheet is cut from the 2H crystal, as r²SCAN+rVV10 relaxes that. Its edges are the free sheet's in HSE06, each moved as spin–orbit coupling moves r²SCAN's. The code is our DFT code, but for the crystal, the spin–orbit shifts and the glass's ε∞, which are VASP's.", "check_against_measurements": {"summary": "This method failed its check, against 20 barriers for holes by photoemission on MoS₂ and WS₂ of one or more layers. A change of insulator was 1.31 eV off (root mean square), where 0.5 was allowed and predicting no change gives 1.28. The values were 1.0 eV off, and the worst, one each of TiO₂ and ZnO, 2.5 eV. Three changes of channel on silica were 0.95 eV off, against 0.57. Six conduction edges by internal photoemission were from 0.4 eV too low to 1.4 eV too high. These figures are from before hydrogen was tethered to the anions in the melt. The channel's gap, which the barrier for electrons subtracts, is unchecked, as are the density, the permittivity and the bonds.", "properties": {}}, "caveats": ["The barriers rest on the dipoles of the film's faces, which the potential and the assumed amount of hydrogen set, and the standard errors leave that out. The potential feels no long-range field, and nothing keeps a film unpolarised. So a stack's barriers are for the film's middle, between faces whose own can differ by 2 eV. An insulator that is grown on a sheet may meet it quite differently, and its screening of the sheet's gap isn't included.", "A stack has a gap if r²SCAN gives it over 0.3 eV at its one k-point. The others are averaged in, and the mean is unsound if they are the majority.", "By our own rule, a cell is partly crystallised if its cations' strongest Bragg peak is over half a perfect crystal's. Glassy ones have 0.15 to 0.4 of it, and some lie between.", "The hybrid's gaps of these glasses can miss those of real films by about 2 eV either way. Silica's is 9.9 eV against a measured 8.9 (Afanas'ev and Stesmans, 2000).", "The quick quench leaves defects in some films, such as molecules of water, or silicon with under four anions."], "against_photoemission": "This very pair wasn't compared. In the check's Al₂O₃ on monolayer MoS₂, the insulator's conduction edge over the channel's valence edge is 0.31 eV above one group's measured value, and the barrier for holes is 0.61 eV below one group's measured value. In the check's Al₂O₃ on multilayer MoS₂, the barrier for holes is within 0.1 eV of the median of 2 series of measurements (whose values span 0.0 eV). In the check's Al₀.₅₇Hf₀.₄₃O₁.₇₂ on multilayer MoS₂, the barrier for holes is 0.18 eV below one group's measured value. In the check's Al₀.₇₁Hf₀.₂₉O₁.₆₅ on multilayer MoS₂, the barrier for holes is 0.25 eV below one group's measured value. This design may miss by another amount.", "this_stack": {"electron_barrier_ev": 1.281, "hole_barrier_ev": 2.992, "r2scan_gap_at_one_k_point_ev": 2.115}, "mean_of_all_stacks": {"electron_barrier_ev": 1.552, "hole_barrier_ev": 2.721, "percent_with_a_gap": 100.0}, "partly_crystallised": false, "strongest_bragg_peak_of_the_cations": 0.209, "closest_pair_across_without_hydrogen": {"atoms": "S–O", "angstrom": 3.07}, "hydrogens_on_no_anion": 0, "oxygens_with_two_or_more_hydrogens": 2, "quench_ps": 14.4, "structure_from_learned_potential": {"lattice_angstrom": [[11.0, 0.0, 0.0], [-5.5, 9.526, 0.0], [0.0, 0.0, 27.028]], "sites_fractional": [["Mo", 0.166, 0.6608, 0.0584], ["S", 0.832, 0.3271, 0.0001], ["S", 0.8306, 0.3263, 0.1151], ["Mo", 0.3321, 0.9933, 0.0578], ["S", 0.9997, 0.6607, 0.0012], ["S", 0.9981, 0.6598, 0.1159], ["Mo", 0.1655, 0.1598, 0.0578], ["S", 0.8322, 0.8273, 0.0007], ["S", 0.8308, 0.8267, 0.1155], ["Mo", 0.3318, 0.494, 0.0575], ["S", 0.9987, 0.1608, 0.001], ["S", 0.9986, 0.1607, 0.1154], ["Mo", 0.4979, 0.8281, 0.0581], ["S", 0.1651, 0.4942, 0.0004], ["S", 0.1652, 0.4932, 0.1154], ["Mo", 0.4989, 0.3262, 0.0569], ["S", 0.1648, 0.9926, 0.0005], ["S", 0.1658, 0.994, 0.1153], ["Mo", 0.665, 0.6605, 0.0576], ["S", 0.3316, 0.327, 0.9999], ["S", 0.3333, 0.3273, 0.1144], ["Mo", 0.8306, 0.9934, 0.0581], ["S", 0.4986, 0.6617, 0.0003], ["S", 0.498, 0.6615, 0.115], ["Mo", 0.6646, 0.16, 0.0576], ["S", 0.3318, 0.827, 0.0005], ["S", 0.3322, 0.8283, 0.1159], ["Mo", 0.8323, 0.4932, 0.0578], ["S", 0.4984, 0.1589, 0.9998], ["S", 0.4985, 0.1607, 0.115], ["Mo", 0.9984, 0.8265, 0.0583], ["S", 0.6663, 0.4944, 0.9999], ["S", 0.665, 0.493, 0.1145], ["Mo", 0.9979, 0.3275, 0.058], ["S", 0.6638, 0.9933, 0.0007], ["S", 0.6646, 0.9946, 0.1156], ["Ta", 0.531, 0.4919, 0.5444], ["Ta", 0.0145, 0.9046, 0.3873], ["O", 0.1711, 0.5759, 0.5058], ["Al", 0.7359, 0.0246, 0.8545], ["O", 0.3478, 0.7869, 0.6802], ["O", 0.0652, 0.8729, 0.3259], ["O", 0.9529, 0.0738, 0.2713], ["Ta", 0.4051, 0.6853, 0.639], ["O", 0.0547, 0.1598, 0.6506], ["Al", 0.8448, 0.7006, 0.4832], ["O", 0.2084, 0.2436, 0.462], ["Al", 0.6384, 0.5338, 0.6621], ["O", 0.3657, 0.6663, 0.8544], ["Al", 0.6783, 0.0424, 0.592], ["O", 0.806, 0.9909, 0.9055], ["Al", 0.3495, 0.6305, 0.532], ["O", 0.7275, 0.3094, 0.492], ["O", 0.2736, 0.6867, 0.7724], ["O", 0.0288, 0.0327, 0.7489], ["O", 0.0132, 0.4765, 0.6666], ["O", 0.9216, 0.4665, 0.3193], ["O", 0.9477, 0.4693, 0.5606], ["O", 0.0905, 0.7614, 0.7183], ["Al", 0.7102, 0.8384, 0.661], ["Al", 0.3485, 0.4836, 0.2336], ["O", 0.8089, 0.3112, 0.778], ["O", 0.5607, 0.3218, 0.295], ["O", 0.0457, 0.7232, 0.609], ["O", 0.6641, 0.8592, 0.8205], ["O", 0.5196, 0.5129, 0.2151], ["O", 0.4165, 0.4958, 0.295], ["Al", 0.3941, 0.4629, 0.7176], ["O", 0.8117, 0.1869, 0.6261], ["O", 0.5136, 0.4011, 0.6994], ["O", 0.425, 0.4324, 0.3864], ["Ta", 0.9894, 0.6309, 0.6689], ["O", 0.4322, 0.7349, 0.3106], ["O", 0.6682, 0.593, 0.499], ["Ta", 0.1486, 0.2952, 0.5188], ["Al", 0.4532, 0.8981, 0.3314], ["O", 0.6905, 0.6142, 0.3356], ["O", 0.33, 0.8803, 0.2847], ["O", 0.8078, 0.5826, 0.6816], ["O", 0.0605, 0.087, 0.39], ["Al", 0.1049, 0.1809, 0.7133], ["Ta", 0.9985, 0.2987, 0.6426], ["O", 0.9134, 0.2266, 0.359], ["Al", 0.3371, 0.9993, 0.4216], ["O", 0.2462, 0.8591, 0.5339], ["Ta", 0.2673, 0.2565, 0.3936], ["O", 0.4633, 0.5913, 0.764], ["O", 0.083, 0.3958, 0.8199], ["O", 0.277, 0.5884, 0.227], ["O", 0.0194, 0.6134, 0.8058], ["O", 0.2185, 0.8993, 0.7919], ["O", 0.8599, 0.8696, 0.6286], ["Ta", 0.1092, 0.6772, 0.5468], ["O", 0.8067, 0.9064, 0.3541], ["O", 0.1059, 0.3549, 0.5849], ["O", 0.232, 0.2141, 0.3198], ["O", 0.7881, 0.5482, 0.2461], ["O", 0.1076, 0.1274, 0.5518], ["O", 0.2796, 0.279, 0.7328], ["O", 0.96, 0.4149, 0.2223], ["O", 0.7192, 0.4112, 0.8656], ["O", 0.5837, 0.6611, 0.6684], ["Ta", 0.8195, 0.0661, 0.3207], ["Ta", 0.466, 0.74, 0.7972], ["O", 0.9102, 0.6699, 0.8913], ["O", 0.838, 0.7578, 0.4215], ["O", 0.4583, 0.7953, 0.5087], ["Al", 0.9474, 0.2788, 0.7805], ["O", 0.2238, 0.3049, 0.2219], ["Ta", 0.6193, 0.4964, 0.2801], ["Ta", 0.0247, 0.4297, 0.3643], ["Ta", 0.3243, 0.8893, 0.7383], ["O", 0.5071, 0.2547, 0.7878], ["Ta", 0.1465, 0.1463, 0.2612], ["Al", 0.4256, 0.9277, 0.5183], ["O", 0.9129, 0.8448, 0.523], ["O", 0.6303, 0.4969, 0.5998], ["O", 0.6427, 0.1119, 0.8566], ["O", 0.2712, 0.6644, 0.5897], ["Ta", 0.3748, 0.5663, 0.3538], ["Ta", 0.6634, 0.2724, 0.8226], ["O", 0.3573, 0.1558, 0.3984], ["O", 0.1176, 0.6155, 0.8978], ["O", 0.0169, 0.2789, 0.7213], ["O", 0.5591, 0.0719, 0.5569], ["Al", 0.9361, 0.5353, 0.2586], ["O", 0.985, 0.2856, 0.4925], ["Ta", 0.9196, 0.4182, 0.4941], ["O", 0.1943, 0.5795, 0.3314], ["O", 0.3731, 0.0657, 0.7109], ["O", 0.177, 0.0044, 0.2388], ["Al", 0.4198, 0.2342, 0.7329], ["O", 0.3367, 0.4599, 0.5179], ["O", 0.5981, 0.8868, 0.6296], ["Ta", 0.8524, 0.9284, 0.7767], ["O", 0.3897, 0.9069, 0.3872], ["Ta", 0.1573, 0.5845, 0.8327], ["O", 0.6339, 0.0131, 0.3234], ["O", 0.4779, 0.6256, 0.5782], ["O", 0.4809, 0.3053, 0.5297], ["O", 0.9598, 0.635, 0.4956], ["O", 0.8913, 0.7863, 0.7914], ["O", 0.0985, 0.6925, 0.2567], ["O", 0.9744, 0.4737, 0.4239], ["O", 0.8755, 0.1052, 0.808], ["Al", 0.1663, 0.8679, 0.2758], ["Ta", 0.9307, 0.9705, 0.57], ["Al", 0.2648, 0.6891, 0.2742], ["O", 0.5266, 0.6967, 0.3931], ["O", 0.3113, 0.5118, 0.6721], ["O", 0.7975, 0.016, 0.5546], ["Al", 0.0411, 0.7714, 0.7843], ["O", 0.1463, 0.9025, 0.428], ["Al", 0.6952, 0.7325, 0.3784], ["O", 0.1902, 0.4047, 0.3828], ["O", 0.4911, 0.9187, 0.7684], ["O", 0.7974, 0.1827, 0.2598], ["O", 0.7476, 0.8977, 0.7211], ["Al", 0.5554, 0.2027, 0.5137], ["O", 0.4428, 0.058, 0.4758], ["H", 0.0572, 0.4488, 0.2133], ["H", 0.7169, 0.1949, 0.2645], ["H", 0.8746, 0.2742, 0.2424], ["H", 0.5584, 0.5128, 0.183], ["H", 0.8691, 0.714, 0.9104], ["H", 0.8321, 0.5761, 0.8812], ["H", 0.0417, 0.6388, 0.9021], ["H", 0.8722, 0.0665, 0.9258]]}, "structure_after_r2scan": {"lattice_angstrom": [[11.0, 0.0, 0.0], [-5.5, 9.526, 0.0], [0.0, 0.0, 27.028]], "sites_fractional": [["Mo", 0.1401, 0.6149, 0.0596], ["S", 0.807, 0.2818, 0.0014], ["S", 0.8056, 0.2807, 0.1171], ["Mo", 0.3061, 0.9479, 0.0589], ["S", 0.9736, 0.6143, 0.0021], ["S", 0.9733, 0.615, 0.1175], ["Mo", 0.1405, 0.1144, 0.0591], ["S", 0.8065, 0.7821, 0.0014], ["S", 0.8055, 0.7808, 0.1171], ["Mo", 0.3059, 0.4474, 0.0586], ["S", 0.9737, 0.1156, 0.0025], ["S", 0.9737, 0.1146, 0.1173], ["Mo", 0.4725, 0.7823, 0.0591], ["S", 0.1389, 0.4482, 0.0014], ["S", 0.1405, 0.4479, 0.117], ["Mo", 0.4734, 0.2812, 0.0582], ["S", 0.1389, 0.9471, 0.0012], ["S", 0.1398, 0.9477, 0.1169], ["Mo", 0.6395, 0.6151, 0.0588], ["S", 0.306, 0.2808, 0.0007], ["S", 0.3083, 0.2813, 0.1159], ["Mo", 0.8057, 0.9479, 0.0594], ["S", 0.4726, 0.6154, 0.001], ["S", 0.4717, 0.6153, 0.116], ["Mo", 0.6397, 0.1148, 0.059], ["S", 0.3056, 0.781, 0.0013], ["S", 0.3065, 0.7826, 0.1172], ["Mo", 0.8071, 0.4481, 0.0594], ["S", 0.4732, 0.1139, 0.0008], ["S", 0.4728, 0.1152, 0.1166], ["Mo", 0.9727, 0.7811, 0.0594], ["S", 0.6415, 0.4491, 0.001], ["S", 0.6391, 0.4475, 0.1162], ["Mo", 0.9731, 0.282, 0.0596], ["S", 0.6394, 0.9481, 0.0015], ["S", 0.6392, 0.9484, 0.1172], ["Ta", 0.5387, 0.5053, 0.544], ["Ta", 0.0214, 0.9221, 0.3863], ["O", 0.1774, 0.5883, 0.5057], ["Al", 0.7427, 0.0326, 0.8531], ["O", 0.3506, 0.7946, 0.6799], ["O", 0.0768, 0.8904, 0.3254], ["O", 0.9643, 0.094, 0.2721], ["Ta", 0.4093, 0.6936, 0.6391], ["O", 0.0408, 0.1528, 0.6448], ["Al", 0.8589, 0.7275, 0.4864], ["O", 0.2144, 0.2634, 0.4595], ["Al", 0.6395, 0.5425, 0.6627], ["O", 0.3669, 0.6734, 0.853], ["Al", 0.6836, 0.0542, 0.5922], ["O", 0.8143, 0.9925, 0.9017], ["Al", 0.3552, 0.6424, 0.5326], ["O", 0.7343, 0.3217, 0.4903], ["O", 0.275, 0.696, 0.7717], ["O", 0.0257, 0.0309, 0.7436], ["O", 0.0147, 0.4852, 0.6668], ["O", 0.9376, 0.4852, 0.3183], ["O", 0.9531, 0.4812, 0.5598], ["O", 0.0941, 0.769, 0.7181], ["Al", 0.7132, 0.8465, 0.6604], ["Al", 0.3632, 0.5009, 0.2339], ["O", 0.8128, 0.3153, 0.7743], ["O", 0.5816, 0.3449, 0.2989], ["O", 0.0509, 0.7332, 0.6092], ["O", 0.666, 0.8664, 0.8191], ["O", 0.5322, 0.522, 0.2168], ["O", 0.4309, 0.5158, 0.2957], ["Al", 0.3901, 0.4659, 0.7169], ["O", 0.8089, 0.2044, 0.6264], ["O", 0.5141, 0.4093, 0.6997], ["O", 0.4378, 0.4518, 0.3864], ["Ta", 0.9909, 0.6402, 0.6686], ["O", 0.4477, 0.7556, 0.3103], ["O", 0.6825, 0.6132, 0.5016], ["Ta", 0.1552, 0.3084, 0.5174], ["Al", 0.4647, 0.9166, 0.3321], ["O", 0.7031, 0.6379, 0.3377], ["O", 0.3435, 0.9, 0.2847], ["O", 0.8097, 0.5925, 0.6815], ["O", 0.0738, 0.1058, 0.3881], ["Al", 0.1013, 0.1775, 0.7074], ["Ta", 0.997, 0.3099, 0.641], ["O", 0.928, 0.2473, 0.3596], ["Al", 0.342, 0.0133, 0.4213], ["O", 0.255, 0.8728, 0.5355], ["Ta", 0.2803, 0.2752, 0.3919], ["O", 0.4604, 0.596, 0.7629], ["O", 0.0886, 0.4013, 0.8154], ["O", 0.2931, 0.6069, 0.2277], ["O", 0.0224, 0.6197, 0.805], ["O", 0.2197, 0.9074, 0.7915], ["O", 0.8639, 0.8725, 0.6309], ["Ta", 0.1157, 0.6912, 0.5464], ["O", 0.8205, 0.9263, 0.3558], ["O", 0.1078, 0.3652, 0.5849], ["O", 0.2464, 0.233, 0.3187], ["O", 0.8028, 0.5726, 0.2479], ["O", 0.1236, 0.1464, 0.5506], ["O", 0.2757, 0.2788, 0.7283], ["O", 0.9639, 0.4304, 0.2209], ["O", 0.7293, 0.4228, 0.8605], ["O", 0.5849, 0.6698, 0.6681], ["Ta", 0.8324, 0.0868, 0.3218], ["Ta", 0.4676, 0.7475, 0.7961], ["O", 0.918, 0.6818, 0.8898], ["O", 0.8477, 0.7809, 0.4247], ["O", 0.4638, 0.8071, 0.509], ["Al", 0.9512, 0.2833, 0.7771], ["O", 0.2358, 0.3236, 0.222], ["Ta", 0.6343, 0.517, 0.2826], ["Ta", 0.0392, 0.4513, 0.3645], ["Ta", 0.3256, 0.8972, 0.7379], ["O", 0.5092, 0.2572, 0.7853], ["Ta", 0.1572, 0.1638, 0.2606], ["Al", 0.4328, 0.9406, 0.518], ["O", 0.9284, 0.867, 0.5283], ["O", 0.6283, 0.5015, 0.6009], ["O", 0.6529, 0.123, 0.855], ["O", 0.276, 0.6735, 0.5897], ["Ta", 0.3886, 0.5881, 0.3538], ["Ta", 0.669, 0.2795, 0.8197], ["O", 0.3683, 0.1731, 0.399], ["O", 0.115, 0.6111, 0.897], ["O", 0.019, 0.2801, 0.7172], ["O", 0.5676, 0.0851, 0.5558], ["Al", 0.9494, 0.5552, 0.2579], ["O", 0.989, 0.2984, 0.4923], ["Ta", 0.9263, 0.4319, 0.4931], ["O", 0.2103, 0.6034, 0.3322], ["O", 0.3722, 0.0714, 0.7086], ["O", 0.1896, 0.0235, 0.2383], ["Al", 0.4203, 0.2396, 0.7311], ["O", 0.3431, 0.4726, 0.5185], ["O", 0.6033, 0.8978, 0.6293], ["Ta", 0.8534, 0.9325, 0.7753], ["O", 0.394, 0.9194, 0.3871], ["Ta", 0.1585, 0.5878, 0.8317], ["O", 0.6462, 0.0307, 0.3266], ["O", 0.485, 0.6385, 0.5782], ["O", 0.4896, 0.32, 0.5272], ["O", 0.9686, 0.6533, 0.4966], ["O", 0.8922, 0.7907, 0.7906], ["O", 0.1127, 0.7112, 0.2561], ["O", 0.9873, 0.4949, 0.424], ["O", 0.8812, 0.1117, 0.8054], ["Al", 0.1792, 0.8869, 0.2753], ["Ta", 0.9484, 0.9931, 0.5766], ["Al", 0.2793, 0.7091, 0.2739], ["O", 0.5362, 0.7163, 0.3951], ["O", 0.312, 0.5176, 0.6708], ["O", 0.814, 0.0345, 0.5592], ["Al", 0.0429, 0.7774, 0.784], ["O", 0.1523, 0.919, 0.4277], ["Al", 0.7063, 0.7543, 0.3811], ["O", 0.2028, 0.4226, 0.3806], ["O", 0.4928, 0.9279, 0.7681], ["O", 0.8038, 0.2015, 0.2619], ["O", 0.7443, 0.9035, 0.7209], ["Al", 0.5626, 0.2155, 0.5123], ["O", 0.4481, 0.0697, 0.4755], ["H", 0.0588, 0.4589, 0.2106], ["H", 0.7251, 0.2157, 0.2685], ["H", 0.8785, 0.2905, 0.2427], ["H", 0.5658, 0.5063, 0.1857], ["H", 0.8782, 0.7241, 0.9106], ["H", 0.8395, 0.5895, 0.8788], ["H", 0.0427, 0.6388, 0.9021], ["H", 0.8837, 0.0597, 0.9239]]}, "definitions": "The barrier for holes is the channel's valence edge less the insulator's, and that for electrons is the insulator's conduction edge less the channel's. By our own rule, the glass's valence edge passes over one filled level for every 20 anions, which in oxides usually puts it 0.2 to 0.7 eV under the highest, and with nitrogen can put it further. Its conduction edge passes over up to as many empty levels that are spread over fewer than ten atoms.", "run_times": ["r²SCAN and HSE06 on the channel in our DFT code, 2 runs (3 to 12 atoms): 8 to 30 s each on 16 vCPUs (AMD EPYC, Intel Xeon).", "melt, quench and vibrations of the glass with PET-MAD, 6 runs (108 atoms): 1,697 to 1,790 s each on 4 vCPUs (AMD EPYC).", "r²SCAN relaxation of the glass in our DFT code, 6 runs (108 atoms): 125 to 575 s each on 16 vCPUs (AMD EPYC).", "levels of the glass in our DFT code, once with HSE06 and twice with dielectric-dependent PBE0, 6 runs (108 atoms): 189 to 618 s each on 16 vCPUs (AMD EPYC, Intel Xeon).", "melt and quench of the film with PET-MAD, 16 runs (132 atoms): 754 to 1,590 s each on 4 vCPUs (Intel Xeon).", "relaxation of the sheet on the film with PET-MAD and D3, 16 runs (168 atoms): 228 to 507 s each on 4 vCPUs (AMD EPYC, Intel Xeon).", "r²SCAN+rVV10 relaxation of the stack in our DFT code, 16 runs (168 atoms): 55 to 116 s each on 16 vCPUs (AMD EPYC, Intel Xeon)."]}